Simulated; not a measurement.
{"formula": "YbRhCu", "space_group": "Imma", "property": "magnetic ground state among collinear orders", "method": {"name": "r²SCAN", "program": "dft", "known_error": "On compounds of Ce, Yb and the actinides in our tests, it told rightly whether a magnet has a net moment or is an antiferromagnet in 29 of 41, and gave moments to 30 of 43 that have no magnetic order. Its competing phases and elements may have used any of our builds. Put on one zero, their energies agreed within 0.13 meV per atom in nine of ten, but about one magnetic run in fifty ended in another state."}, "notes": ["The moments are spins alone, and a site's is that within a sphere whose radius is about 0.4 of its atom's shortest bond.", "The values with spin–orbit coupling rest on a further run, with no atom moved and the spins started along c. All the others leave it out.", "r²SCAN binds trivalent Yb too weakly, by about 0.6 eV for each Yb atom beyond its usual error, and divalent YbCl₂ by 0.4, in our tests against measurement. It also puts Yb's filled 4f levels too high, which narrows the gap of a compound of divalent Yb or closes it."], "caution": "Some of these results are doubtful; see the notes after them.", "structure": {"cell": {"a": 4.957, "b": 5.445, "c": 7.373}, "sites": [["Yb", "4e", 0, 0.25, 0.6239], ["Rh", "4a", 0, 0, 0], ["Cu", "4c", 0.25, 0.25, 0.25]], "relaxed_in": "r²SCAN", "starting_structure": "a guess, made by putting other elements into another crystal's structure, and relaxing or resizing it with learned potentials"}, "values": {"magnetic_order": "antiferromagnetic", "kind_of_order_is_decided_in_this_method": false, "net_moment_μB_per_formula_unit": 0.0, "site_moments_μB": {"Yb": [0.33, -0.33]}, "with_spin_orbit": {"sizes_of_spin_moments_μB": {"Yb": 0.2}}, "without_it_on_the_same_k_points": {"sizes_of_spin_moments_μB": {"Yb": 0.32}}, "list_of_orders": [{"order": "the ground state's order (spins opposed in all of the Yb–Yb pairs at 3.10 Å and none at 3.28 Å)", "energy_meV_per_magnetic_atom": -0.2}, {"order": "parallel spins", "energy_meV_per_magnetic_atom": 0}, {"order": "spins opposed in all of the Yb–Yb pairs at 3.10 Å and all at 3.28 Å", "energy_meV_per_magnetic_atom": 0.6}, {"order": "spins opposed in half of the Yb–Yb pairs at 3.10 Å and all at 3.28 Å", "energy_meV_per_magnetic_atom": 1.8}]}, "ground_state": {"method": "r²SCAN", "program": "dft", "energy_above_hull_meV_per_atom": 0}, "notes_on_the_results": {"notes": ["By their coarse meshes of k-points, the list's energies can be several meV off.", "The magnetic order is undecided, since the lowest states are too close to rank with confidence. One of them has a net moment of 0.4 μB per formula unit, and the values are for another. Spins are opposed in all of the Yb–Yb pairs at 3.10 Å and in none at 3.28 Å. The spins form alternating (100) layers, 2.5 Å apart. DFT often gives a metal weak moments that the real one lacks, so this one's may not be real.", "This is the lowest state found from ten collinear starts. The list's distances and energies, per Yb, are from rougher runs with fewer k-points, on the structure relaxed from parallel spins. With the full k-points, and relaxed only where that promised a gain, this state lies 1.0 meV per Yb below parallel spins. Relaxing this order promised next to no gain, so its structure is the one to which the parallel start relaxed. The list leaves out further states, from +2.3 up.", "Spin–orbit coupling takes the ground state's density of states at the Fermi level from 1.63 to 2.26 per eV per atom. So large a change may come from a sharp peak, and is then unreliable."]}}